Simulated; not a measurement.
{"formula": "U4PdGa12", "space_group": "Im-3m", "property": "electric field gradients and quadrupole couplings", "method": {"name": "r²SCAN", "program": "dft", "known_error": "In our tests on 74 crystals, none a known magnet or with a U, 83 quadrupole couplings lay typically 10% from the measured ones, but small ones can be far off, and in four salts with nearly degenerate d orbitals Fe's Mössbauer splittings were mostly 1.6 to 3 times too large."}, "notes": ["The gradients are for atoms at rest. Vzz is the tensor's principal value of largest size. A coupling is the size of eQVzz/h, for the isotope's tabulated quadrupole moment Q (Stone, IAEA, INDC(NDS)-0833, 2021). A site's number counts its element's sites in the structure's order.", "Spin–orbit coupling is left out, which can move the gradients at and beside U. In our tests it moved some heavy elements' by next to nothing, and Bi's in Bi₂Se₃ by over half.", "The gradients are those of the magnetic state, whose order, uneven filling of the orbitals or slight distortion can give a site a gradient or an asymmetry that the structure's symmetry forbids. Where it makes a site's atoms differ, the largest is given. An NQR line leaves out the hyperfine field of that order, which would split it.", "The remaining notes are on the crystal's structure and ground state.", "A partly filled 5f shell has several states in r²SCAN, and a calculation can end in one that is up to 0.1 eV per atom above the lowest, with another gap and another ranking of the magnetic orders. In our tests, r²SCAN's volumes for metals with moments on uranium ran from 4% too small to 7% too large.", "DFT can miss strong correlation in the 5f bands of uranium, so the real states at the Fermi level may be quite different.", "r²SCAN can give a metal moments that are too large, or that the real one lacks, and can choose the wrong order."], "caution": "The crystal's structure or ground state is in some doubt; see the notes after the results.", "values": {"sites": {"U": {"Vzz_1e21_V_per_m2": null}, "Pd": {"Vzz_1e21_V_per_m2": 0.0}, "Ga1": {"Vzz_1e21_V_per_m2": 7.87, "asymmetry": 0.0, "Vzz_axis": "along ⟨100⟩", "isotope": "69Ga", "quadrupole_coupling_size_MHz": 32.5, "highest_NQR_line_MHz": 16.3}, "Ga2": {"Vzz_1e21_V_per_m2": 2.57, "asymmetry": 0.0, "Vzz_axis": "along ⟨100⟩ (towards a neighbouring Pd)", "isotope": "69Ga", "quadrupole_coupling_size_MHz": 10.6, "highest_NQR_line_MHz": 5.31}}}, "structure": {"cell": {"a": 8.615}, "sites": [["U", "8c", 0.25, 0.25, 0.25], ["Pd", "2a", 0, 0, 0], ["Ga", "12d", 0.25, 0, 0.5], ["Ga", "12e", 0.2947, 0, 0]], "relaxed_in": "r²SCAN", "starting_structure": "a calculated one from the Materials Project"}, "ground_state": {"method": "r²SCAN", "program": "dft", "energy_above_hull_meV_per_atom": 0, "magnetic_order": "antiferromagnetic"}, "notes_on_the_results": {"notes": ["In 10²¹ V/m², Vzz comes out as +8.41 (asymmetry 0.00) at U. That isn't given as a value, since the f shell may be partly filled, and this calculation can't be relied on for which of its orbitals are filled.", "By Löwdin's projections, Ga1's p orbital along the axis of Vzz holds 0.57 electrons, and the two across it 0.70 each on average; Ga2's p orbital along the axis of Vzz holds 0.65 electrons, and the two across it 0.68 each on average. These counts move charge from anions to cations, so they compare only between sites with like neighbours, and to about 0.03 electron. In our tests an imbalance of under 0.2 electron followed the gradient poorly.", "The remaining notes are on the crystal's structure and ground state.", "The ground state's moments on uranium are the spins alone, without the orbital moments that spin–orbit coupling brings. The real moments on uranium, and their order, may be quite different, and in many such metals they vanish."]}, "run_times": {"this_property": ["r²SCAN single point with electric field gradients, 2 runs (34 atoms, spin-polarised): 67 s (5×5×5 k-mesh) and 93 s (256 k-points) on 16 vCPUs (AMD EPYC).", "r²SCAN single point (34 atoms, 128 k-points, spin-polarised): 81 s on 16 vCPUs (AMD EPYC).", "Together these used 64 vCPU-minutes."]}}